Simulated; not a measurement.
{"formula": "PrV2O6(IO3)", "space_group": "Pbcm", "property": "relaxed structure and formation energy", "method": {"name": "r²SCAN", "program": "our DFT code", "known_error": "On compounds of trivalent lanthanides with 4f in the core in our tests, it missed measured volumes by 1.5% and five formation enthalpies by 0.1 eV per atom on average. Its competing phases and elements may have used any of our builds. Put on one zero, their energies agreed within 0.13 meV per atom in nine of ten, but about one magnetic run in fifty ended in another state."}, "notes": ["A learned potential took the relaxation's first steps, and DFT finished it. No distortion of lower symmetry was looked for, except any that an order of spins or orbitals brings, so the crystal may be unstable against one.", "The values with spin–orbit coupling rest on a further run, with no atom moved. All the others leave it out.", "The hull is built from a list of measured and predicted phases of these elements, in the same method. Most of those were relaxed by a learned potential and then loosely by DFT, which in a few left the potential's cell as it was.", "A label such as V1 counts that element's sites, in the structure's order.", "Our list of phases has no other structure of this formula, so none was compared.", "Pr is calculated as trivalent, with its 4f electrons held in the core, so their moment and levels are left out. Its PAW file is pslibrary's, regenerated with an added f projector that was set by agreement with VASP.", "Holding 4f in the core leaves false steps in formation energy from one lanthanide to the next. In our tests against measurement, and relative to La₂O₃, the sesquioxides in plain r²SCAN are bound too weakly by 0.4 eV for each Pr, 0.25 for Nd and 0.1 for Sm, and too strongly by up to 0.1 for Tb to Er and 0.2 for Tm. Gd's and Lu's, with 4f in the valence, are 0.15 and 0.2 too weak on that scale. The steps are smaller in alloys. The energy above the hull mostly cancels these steps. A frozen 4f shell overstates the lanthanides' contraction. In our r²SCAN tests against measured cells, insulators' volumes were typically 2% too large with Pr or Nd and 1 to 2% too small with Dy to Tm, against 0.5% too large with Y, La or Lu. Pr's filled 4f level can really lie above the anions' bands, and narrow the gap greatly. Pr₂O₃'s measured optical gap is 3.9 eV (quoted by Boust et al., arXiv:2110.00400), while in our test HSE06 gave 5.3 with Pr's 4f shell frozen.", "The gap in r²SCAN is usually too narrow, unless a real 4f level lies inside it.", "Its values with spin–orbit coupling are our DFT code's without it, plus the changes that VASP finds in r²SCAN, since our DFT code can't add it with our PAW files that hold 4f electrons in the core."], "structure": {"cell": {"a": 7.063, "b": 14.537, "c": 7.247}, "sites": [["Pr", "4d", 0.149, 0.0481, 0.25], ["V", "4c", 0.4667, 0.25, 0], ["V", "4d", 0.181, 0.7716, 0.25], ["I", "4d", 0.2969, 0.4438, 0.25], ["O", "4c", 0.7402, 0.25, 0], ["O", "4d", 0.0114, 0.695, 0.25], ["O", "4d", 0.0843, 0.8746, 0.25], ["O", "4d", 0.4668, 0.7782, 0.25], ["O", "4d", 0.4763, 0.9982, 0.25], ["O", "8e", 0.1746, 0.51, 0.0712], ["O", "8e", 0.3337, 0.1587, 0.0435]], "relaxed_in": "r²SCAN", "before_relaxation": {"source": "a measured one from the Crystallography Open Database", "space_group": "Pbcm", "cell": {"a": 7.001, "b": 14.445, "c": 7.234}, "sites": [["Pr", "4d", 0.1491, 0.0471, 0.25], ["V", "4c", 0.4648, 0.25, 0], ["V", "4d", 0.1813, 0.7718, 0.25], ["I", "4d", 0.298, 0.4441, 0.25], ["O", "4c", 0.7402, 0.25, 0], ["O", "4d", 0.0108, 0.694, 0.25], ["O", "4d", 0.0813, 0.8753, 0.25], ["O", "4d", 0.4696, 0.781, 0.25], ["O", "4d", 0.4746, 0.9986, 0.25], ["O", "8e", 0.1751, 0.5101, 0.0705], ["O", "8e", 0.3302, 0.1585, 0.0462]]}}, "values": {"formation_energy_eV_per_atom": -2.235, "energy_above_hull_meV_per_atom": 0, "band_gap_eV": 2.8, "gap_is_direct": false, "least_direct_gap_eV": 2.84, "density_g_per_cm3": 4.59, "volume_Å3_per_atom": 14.31, "magnetic_order_without_4f_moments": "none", "formation_energy_with_spin_orbit_eV_per_atom": -2.229, "band_gap_with_spin_orbit_eV": 2.8, "least_direct_gap_with_spin_orbit_eV": 2.84, "dimensions_of_bonding": 3, "is_polar": false, "nearest_neighbours_Å": {"V–O": 1.64, "I–O": 1.79, "Pr–O": 2.42}, "neighbours": {"Pr": "9 O at 2.42 to 2.68 Å", "V1 and V2": "5 O (2 at 1.64 to 1.66 and 3 at 1.92 to 2.02 Å, the nearest two 108 to 111° apart)", "I": "3 O (1 at 1.79 and 2 at 1.83 Å) [IO₃ trigonal pyramid]", "O1": "3 V (2 at 1.92 and 1 at 1.93 Å)", "O2, O3 and O7": "1 V at 1.64 to 1.66 Å and 1 Pr at 2.42 to 2.56 Å", "O4": "3 V (2 at 1.92 and 1 at 2.02 Å)", "O5": "1 I at 1.79 Å and 1 Pr at 2.42 Å", "O6": "1 I at 1.83 Å and 2 Pr at 2.48 and 2.68 Å"}, "shortest_distances_of_other_pairs_Å": {"V–V": 3.09, "Pr–V": 4.0}, "lowest_mixture_of_other_formulas": [{"formula": "V2O5", "space_group": "P4/n", "share_of_atoms": 0.359, "formation_energy_eV_per_atom": -2.478, "structure_is_from": "our own calculations"}, {"formula": "Pr2(I2O6)(IO3)4", "space_group": "P2_1/c", "share_of_atoms": 0.333, "formation_energy_eV_per_atom": -1.043, "structure_is_from": "the Materials Project"}, {"formula": "PrVO4", "space_group": "I4_1/amd", "share_of_atoms": 0.308, "formation_energy_eV_per_atom": -3.234, "structure_is_from": "the Materials Project"}], "energy_above_that_mixture_meV_per_atom": -2}, "measured": ["Measured at 100 K: a = 7.001 Å, b = 14.445 Å and c = 7.234 Å (Eaton et al., Chemical Communications, 2014; COD 7112152). The relaxed volume is 1.7% larger. In the measured cell, the relaxed fractional coordinates put every atom within 0.05 Å of its measured place.", "Measured: volume 14.07 Å³/atom (100 K, diffraction)."], "notes_on_the_results": {"notes": ["Through its 9 O, Pr shares edges with 2 Pr and 1 I, and corners with 4 V and 3 I. Through its 5 O, each V shares edges with 2 V, and corners with 2 Pr and 2 V (V–O–V 142 to 146°). Through its 3 O, I shares an edge with 1 Pr, and corners with 3 Pr.", "The formation energy is relative to double hcp Pr, bcc V, solid I₂ and O₂ molecules.", "The V₂O₅ in the mixture lies 12 meV per atom below a measured form, which is in space group Pmmn (COD 2020756).", "The relaxed crystal is itself among the listed phases, one from the Materials Project, and the Materials Project or the COD lists a sample in its space group.", "No moments survive from a start with parallel spins.", "The band gap is indirect, from Γ to a point near k = (0, 0, 0.42). The least direct gap lies at a point near k = (0, 0, 0.34). Here k is in the reciprocal axes of the conventional cell.", "In VASP's r²SCAN, the gap with spin–orbit coupling is 2.79 eV, against 2.80 eV without it."]}, "run_times": {"relaxation_and_ground_state": ["The learned potential PET-OMat, first guess at the structure, which DFT may not use (52 atoms): 13 s on 4 vCPUs (AMD EPYC).", "Our DFT code, r²SCAN single point, 2 runs (52 atoms): 20 s (18 k-points, spin-polarised) and 27 s (60 k-points) on 16 vCPUs (AMD EPYC).", "Our DFT code, r²SCAN relaxation (52 atoms, 18 k-points, 8 steps): 30 s on 16 vCPUs (AMD EPYC).", "Our DFT code, r²SCAN single point with band energies, 3 runs (52 atoms, 18 k-points): from 22 s (bands at 23 k-points) to 31 s (bands at 32 k-points) on 16 vCPUs (AMD EPYC), summing to 76 s."]}}